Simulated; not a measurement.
{"formula": "CsNa2Sn2Cl7", "space_group": "Imm2", "property": "Mössbauer parameters", "of": {"nucleus": "119Sn"}, "method": {"name": "r²SCAN+rVV10", "program": "dft", "known_error": "In our tests its isomer shifts missed 27 measured ones by 0.12 mm/s on average, and its splittings were typically a quarter off, and too large for tin(II)."}, "notes": ["The parameters are for atoms at rest. Velocities are for the γ ray of 23.87 keV. The splitting has the sign of eQVzz, for the excited level's tabulated quadrupole moment Q of −132 mb (Stone, IAEA, INDC(NDS)-0833, 2021).", "The isomer shift is against CaSnO₃ or SnO₂, from the density at the nucleus by a straight line that is fitted to the measured shifts of 27 sites. How well it ranks similar crystals hasn't been tested.", "Spin–orbit coupling is left out, which can move the gradients at and beside Sn. In our tests it moved some heavy elements' by next to nothing, and Bi's in Bi₂Se₃ by over half.", "The remaining notes are on the crystal's structure and ground state.", "The gap of a halide in r²SCAN+rVV10 is typically 25 to 35% too narrow, by our tests.", "With spin–orbit coupling a gap in r²SCAN+rVV10 is usually too narrow, so it needn't be nearer the real one than the gap without."], "values": {"sites": {"Sn": {"isomer_shift_mm_per_s": 4.08, "quadrupole_splitting_mm_per_s": 0.48, "Vzz_1e21_V_per_m2": -5.83, "asymmetry": 0.01, "Vzz_axis": "towards a neighbouring Cl"}}}, "structure": {"cell": {"a": 5.564, "b": 21.985, "c": 5.651}, "sites": [["Cs", "2a", 0, 0, 0], ["Na", "4d", 0, 0.251, 0.4768], ["Sn", "4d", 0, 0.3766, 0.997], ["Cl", "2b", 0, 0.5, 1.0073], ["Cl", "4d", 0, 0.1207, 0.4818], ["Cl", "4d", 0, 0.2466, 0.9727], ["Cl", "4d", 0, 0.3814, 0.5398]], "relaxed_in": "r²SCAN+rVV10", "starting_structure": "a calculated one from the Alexandria database"}, "ground_state": {"method": "r²SCAN+rVV10", "program": "dft", "energy_above_hull_meV_per_atom": 40, "magnetic_order": "none"}, "notes_on_the_results": {"notes": ["By Löwdin's projections, Sn's valence shell holds 1.88 s and 1.43 p electrons, of which the p orbital along the axis of Vzz holds 0.50 electrons, and the two across it 0.47 each on average. These counts move charge from anions to cations, so they compare only between sites with like neighbours, and to about 0.03 electron. In our tests an imbalance of under 0.2 electron followed the gradient poorly. In a few test crystals an s electron was worth about +3.6 mm/s of shift, and a p electron −0.4."]}, "run_times": {"this_property": ["r²SCAN+rVV10 single point with electric field gradients (12 atoms, 147 k-points): 58 s on 4 vCPUs (Intel Xeon).", "r²SCAN+rVV10 single point (12 atoms, 147 k-points): 73 s on 4 vCPUs (Intel Xeon).", "Together these used 8.7 vCPU-minutes."]}}